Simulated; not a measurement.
{"formula": "NbV5Fe6", "space_group": "Cmmm", "property": "electric field gradients and quadrupole couplings", "method": {"name": "r²SCAN", "program": "dft", "known_error": "In our tests on 74 crystals, none a known magnet or with a U, 83 quadrupole couplings lay typically 10% from the measured ones, but small ones can be far off, and in four salts with nearly degenerate d orbitals Fe's Mössbauer splittings were mostly 1.6 to 3 times too large."}, "notes": ["The gradients are for atoms at rest. Vzz is the tensor's principal value of largest size. A coupling is the size of eQVzz/h, for the isotope's tabulated quadrupole moment Q (Stone, IAEA, INDC(NDS)-0833, 2021). A site's number counts its element's sites in the structure's order.", "The gradients are those of the magnetic state, whose order, uneven filling of the orbitals or slight distortion can give a site a gradient or an asymmetry that the structure's symmetry forbids. Where it makes a site's atoms differ, the largest is given. An NQR line leaves out the hyperfine field of that order, which would split it.", "The remaining notes are on the crystal's structure and ground state.", "r²SCAN puts the magnetic metals Cr, Fe and Co too low in energy beside many of their compounds, so one that has been made can seem unstable, most of all where that element is among its competing phases.", "r²SCAN can give a metal moments that are too large, or that the real one lacks, and can choose the wrong order."], "caution": "Some of these results are doubtful; see the notes after them.", "values": {"sites": {"Nb": {"Vzz_1e21_V_per_m2": 0.63, "asymmetry": 0.45, "Vzz_axis": "along a", "isotope": "93Nb", "quadrupole_coupling_size_MHz": 4.89, "highest_NQR_line_MHz": 0.801}, "V1": {"Vzz_1e21_V_per_m2": -1.23, "asymmetry": 0.49, "isotope": "51V", "quadrupole_coupling_size_MHz": 1.54, "highest_NQR_line_MHz": 0.323}, "V2": {"Vzz_1e21_V_per_m2": 0.58, "asymmetry": 0.26, "isotope": "51V", "quadrupole_coupling_size_MHz": 0.734, "highest_NQR_line_MHz": 0.156}, "V3": {"Vzz_1e21_V_per_m2": 0.38, "asymmetry": 0.76, "isotope": "51V", "quadrupole_coupling_size_MHz": 0.483, "highest_NQR_line_MHz": 0.097}, "Fe1": {"Vzz_1e21_V_per_m2": 1.0, "asymmetry": 0.43}, "Fe2": {"Vzz_1e21_V_per_m2": -0.63, "asymmetry": 0.23}}}, "structure": {"cell": {"a": 4.187, "b": 12.592, "c": 5.942}, "sites": [["Nb", "2a", 0, 0, 0], ["V", "2d", 0, 0, 0.5], ["V", "4i", 0, 0.3317, 0], ["V", "4j", 0, 0.3333, 0.5], ["Fe", "4l", 0, 0.5, 0.2601], ["Fe", "8n", 0, 0.1703, 0.2546]], "relaxed_in": "r²SCAN", "starting_structure": "a calculated one from the Alexandria database"}, "ground_state": {"method": "r²SCAN", "program": "dft", "energy_above_hull_meV_per_atom": 92, "magnetic_order": "ferrimagnetic"}, "notes_on_the_results": {"notes": ["At Nb, a coarser mesh of k-points changes the gradient by 7%.", "By Löwdin's projections, Nb's d orbitals hold 4.62 electrons, and dxy + dx²−y² − (dxz + dyz)/2 − dz² is +0.01, with z along the axis of Vzz. These counts move charge from anions to cations, so they compare only between sites with like neighbours, and to about 0.03 electron. A positive imbalance makes Vzz more positive, but uneven p orbitals, which aren't counted, often outweigh it.", "At V1, V2, V3, Fe1 and Fe2, a coarser mesh of k-points may change the gradient by up to a quarter, or by 0.04 × 10²¹ V/m² where it is small."]}, "run_times": {"this_property": ["r²SCAN single point with electric field gradients, 2 runs (12 atoms, spin-polarised): 44 s (560 k-points) and 80 s (1,200 k-points) on 16 vCPUs.", "r²SCAN single point (12 atoms, 560 k-points, spin-polarised): 33 s on 16 vCPUs (AMD EPYC).", "Together these used 42 vCPU-minutes."]}}